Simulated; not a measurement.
{"formula": "SrSeO4", "space_group": "I4_1/amd", "property": "Bader charges", "method": {"name": "r²SCAN, with Bader's analysis of the density", "program": "our DFT code", "known_error": "In our tests on over 100 crystals, our DFT code's and VASP's mean charges of an element differed by 0.01 e in the median, and by about 0.3 e at most, in perchlorates, where our DFT code's match a calculation with all the electrons."}, "notes": ["A Bader charge is not an oxidation state: in a salt it's usually smaller, and in an alloy it also counts how the atoms share the space.", "Our own script averages the atoms' charges, and gives any maximum of the density on a bond between two like atoms of a non-metal or metalloid to those atoms.", "The remaining notes are on the crystal's structure and ground state.", "The gap in r²SCAN is typically 20 to 30% too narrow, by our tests."], "structure": {"origin_choice": 2, "cell": {"a": 7.501, "c": 6.613}, "sites": [["Sr", "4a", 0, 0.75, 0.125], ["Se", "4b", 0, 0.25, 0.375], ["O", "16h", 0, 0.0768, 0.2224]], "relaxed_in": "r²SCAN", "starting_structure": "a calculated one from the Open Quantum Materials Database"}, "values": {"mean_charges_e": {"Sr": 1.71, "Se": 3.01, "O": -1.18}, "mean_basin_volumes_Å3": {"Sr": 16.5, "Se": 8.1, "O": 17.1}}, "ground_state": {"method": "r²SCAN", "program": "our DFT code", "energy_above_hull_meV_per_atom": 27, "magnetic_order": "none"}, "notes_on_the_results": {"notes": ["The remaining notes are on the crystal's structure and ground state.", "The crystal lies 27 meV per atom above another structure of this formula, a measured one (COD 9014342) in space group P2_1/c."]}, "run_times": {"this_property": ["Our DFT code, r²SCAN single point with Bader charges (12 atoms, 6×6×6 k-mesh): 9 s on 4 vCPUs (AMD EPYC)."]}}